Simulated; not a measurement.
{"formula": "CuInW2O8", "space_group": "C2/c", "property": "spin–orbit splittings at the band edges", "method": {"name": "r²SCAN with spin–orbit coupling", "program": "dft", "known_error": "In our tests on 11 semiconductors with no atom heavier than tellurium, r²SCAN's split-off energies were typically 5% under the measured ones (in Carrier and Wei, arXiv:cond-mat/0403409), while its gaps are usually too narrow, and its spin splittings have had only one test against measurement (Sakano et al., arXiv:1205.3005)."}, "notes": ["The bands, and so the gap, were made self-consistent with spin–orbit coupling, with no atom moved.", "The crystal has an inversion, which with time reversal keeps every level twofold, so no band's spins are split.", "Coordinates of k are in the reciprocal axes of the conventional cell.", "The remaining notes are on the crystal's structure and ground state.", "r²SCAN puts Cu's and Ag's filled d levels too high, so such a compound's gap is typically 0.8 to 1.5 eV too narrow, and can close."], "values": {"r²SCAN_gap_without_the_coupling_eV": 0.82, "r²SCAN_gap_with_the_coupling_eV": 0.8, "valence_top_at": "near k = (0.69, 0, 0.49)", "conduction_bottom_at": "near k = (0.82, 0, 0.28)", "valence_spin_splitting_meV": 0, "valence_spin_splitting_coefficient_α_eV_Å": 0, "conduction_spin_splitting_meV": 0, "conduction_spin_splitting_coefficient_α_eV_Å": 0}, "structure": {"cell": {"a": 9.583, "b": 11.667, "c": 4.97, "beta": 91.46}, "sites": [["Cu", "4e", 0, 0.1554, 0.25], ["In", "4e", 0, 0.6619, 0.25], ["W", "8f", 0.2412, 0.0883, 0.7474], ["O", "8f", 0.1187, 0.1877, 0.5963], ["O", "8f", 0.1292, 0.3178, 0.1024], ["O", "8f", 0.1454, 0.4474, 0.5618], ["O", "8f", 0.1419, 0.0502, 0.0563]], "relaxed_in": "r²SCAN", "starting_structure": "a measured one from the Crystallography Open Database"}, "ground_state": {"method": "r²SCAN", "program": "dft", "energy_above_hull_meV_per_atom": 0, "magnetic_order": "none"}, "notes_on_the_results": {"notes": ["Without the coupling, neither edge is a threefold level that lies clear of the other bands, so no split-off energy is given."]}, "run_times": {"this_property": ["r²SCAN+SOC single point with band energies (24 atoms, 54 k-points, with a search for the band edges over many further k-points): 30 s on 16 vCPUs (AMD EPYC)."]}}